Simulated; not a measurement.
{"formula": "NiInO3", "space_group": "R3c", "property": "relaxed structure and formation energy", "method": {"name": "r²SCAN+U (U = 2.4 eV on Ni)", "program": "dft", "known_error": "On oxides and halides with a U in our tests, it missed measured formation enthalpies by 0.03 eV per atom and volumes by 1% on average. Its competing phases and elements may have used any of our builds. Put on one zero, their energies agreed within 0.13 meV per atom in nine of ten, but about one magnetic run in fifty ended in another state."}, "notes": ["A learned potential took the relaxation's first steps, and DFT finished it. No distortion of lower symmetry was looked for, except any that an order of spins or orbitals brings, so the crystal may be unstable against one.", "The hull is built from a list of measured and predicted phases of these elements, in the same method. Most of those were relaxed by a learned potential and then loosely by DFT, which in a few left the potential's cell as it was.", "The energies of the metals with a U, and of O₂, F₂ and Cl₂, each have a shift that is fitted to measured formation enthalpies.", "The states at the Fermi level are averaged over about 0.1 eV.", "The formation energy is relative to Ni's fitted energy, tetragonal In and O₂'s fitted energy.", "Our list of phases has no other structure of this formula, so none was compared.", "r²SCAN+U can choose the wrong magnetic order, or give one to a crystal that really has none."], "caution": "Some of these results are doubtful; see the notes after them.", "structure": {"cell": {"a": 5.219, "c": 13.526}, "sites": [["Ni", "6a", 0, 0, 0], ["In", "6a", 0, 0, 0.2146], ["O", "18b", 0.0163, 0.3946, 0.2601]], "relaxed_in": "r²SCAN+U (U = 2.4 eV on Ni)", "before_relaxation": {"source": "a calculated one from the Alexandria database", "space_group": "R3c", "cell": {"a": 5.293, "c": 13.796}, "sites": [["Ni", "6a", 0, 0, 0], ["In", "6a", 0, 0, 0.2135], ["O", "18b", 0.0176, 0.3926, 0.2611]]}}, "values": {"formation_energy_eV_per_atom": -1.386, "energy_above_hull_meV_per_atom": 83, "band_gap_eV": 0.0, "states_at_fermi_level_per_eV_per_atom": 0.14, "unenhanced_sommerfeld_coefficient_mJ_per_K2_per_mol_of_atoms": 0.34, "density_g_per_cm3": 6.92, "volume_Å3_per_atom": 10.63, "magnetic_order": "ferromagnetic", "kind_of_order_is_decided_in_this_method": true, "net_moment_μB_per_formula_unit": 1.0, "dimensions_of_bonding": 3, "is_polar": true, "nearest_neighbours_Å": {"Ni–O": 1.96, "In–O": 2.11}, "neighbours": {"Ni": "6 O (3 at 1.96 and 3 at 2.00 Å) [NiO₆ octahedron, angles 84 to 97°]", "In": "6 O (3 at 2.11 and 3 at 2.26 Å) [InO₆ octahedron, angles 73 to 112°]", "O": "2 Ni at 1.96 and 2.00 Å and 2 In at 2.11 and 2.26 Å"}, "shortest_distances_of_other_pairs_Å": {"Ni–In": 2.9, "Ni–Ni": 3.76, "In–In": 3.76}, "lowest_mixture_of_other_formulas": [{"formula": "In2O3", "space_group": "Ia-3", "share_of_atoms": 0.5, "formation_energy_eV_per_atom": -1.94, "structure_is_from": "the Materials Project"}, {"formula": "Ni7O8", "space_group": "Fm-3m", "share_of_atoms": 0.429, "formation_energy_eV_per_atom": -1.166, "structure_is_from": "our own calculations"}, {"formula": "O2", "share_of_atoms": 0.071}], "energy_above_that_mixture_meV_per_atom": 83}, "notes_on_the_results": {"notes": ["Through its 6 O, Ni shares a face with 1 In, edges with 3 In, and corners with 6 Ni (Ni–O–Ni 144°) and 3 In. Through its 6 O, In shares a face with 1 Ni, edges with 3 Ni, and corners with 3 Ni and 6 In (In–O–In 119°).", "The Ni ions lie on a symmetry axis and, by a rough count from the net moment, may have their d level partly filled, and no run started from a Jahn–Teller distortion that alternates from ion to ion. So r²SCAN+U could have missed a gap that needs such a distortion, or an order of the orbitals or charges.", "Occupations of the d shells' natural orbitals, out of 1 for each spin, with U = 2.4 eV on Ni: Ni, majority 1.00 × 2, 0.99, 0.85 × 2 and minority 1.00 × 3, 0.24 × 2.", "The electrons with a U may settle in several states, and this is the lowest that a search found in this cell.", "It has no gap, as the valence and conduction bands overlap, by at least 0.47 eV.", "The crystal comes out as a metal with its U, which suits insulators: a U favours moments, and an order of charges or orbitals that would open a gap can be missed."]}, "run_times": {"relaxation_and_ground_state": ["The learned potential PET-OMat, first guess at the structure, which DFT may not use (10 atoms): 9 s on 4 vCPUs (Intel Xeon).", "r²SCAN+U single point, 16 runs (10 atoms): from 5 s (6×6×6 k-mesh, light settings) to 22 s (108 k-points, spin-polarised) on 4 vCPUs (AMD EPYC), summing to 3.3 min.", "r²SCAN+U single point, 9 runs (spin-polarised): from 8 s (20 atoms, 108 k-points, light settings) to 2.5 min (40 atoms, 240 k-points) on 16 vCPUs (AMD EPYC), summing to 5.2 min.", "r²SCAN+U search for the lowest filling of the orbitals, 2 runs (10 atoms, 3×3×3 k-mesh, spin-polarised, light settings): 8 s each on 4 vCPUs (AMD EPYC).", "r²SCAN+U relaxation, 3 runs (spin-polarised): from 16 s (10 atoms, 7×7×7 k-mesh, 6 steps) to 4.0 min (40 atoms, 100 k-points, 9 steps) on 16 vCPUs (AMD EPYC), summing to 5.3 min.", "r²SCAN+U single point with band energies, 5 runs (10 atoms, 1,024 k-points, spin-polarised): from 12 s (bands at 16 k-points) to 36 s (bands at 781 k-points) on 16 vCPUs (AMD EPYC), summing to 96 s.", "Together these used 3.5 vCPU-hours."]}}